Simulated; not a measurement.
{"formula": "W10O29", "space_group": "P2/m", "property": "band gap", "method": {"name": "HSE06, without phonons or spin–orbit coupling", "program": "dft", "known_error": "In our tests HSE06 left no gap in two magnets that are measured to have one of about 1 eV or more."}, "notes": ["The calculation keeps the crystal's symmetry, so it could miss a gap that needs orbitals or charges to order, or atoms to pair.", "The remaining notes are on the crystal's structure and ground state.", "r²SCAN+U can choose the wrong magnetic order, or give one to a crystal that really has none."], "caution": "The crystal's structure or ground state is in some doubt; see the notes after the results.", "structure": {"cell": {"a": 12.139, "b": 3.775, "c": 23.65, "beta": 94.77}, "sites": [["W", "2m", 0.0115, 0, 0.8232], ["W", "2m", 0.1155, 0, 0.3299], ["W", "2m", 0.1424, 0, 0.9731], ["W", "2m", 0.176, 0, 0.619], ["W", "2m", 0.2358, 0, 0.4861], ["W", "2m", 0.276, 0, 0.1225], ["W", "2m", 0.3037, 0, 0.7732], ["W", "2m", 0.4028, 0, 0.2755], ["W", "2m", 0.4325, 0, 0.9255], ["W", "2m", 0.4747, 0, 0.5682], ["O", "1a", 0, 0, 0], ["O", "1d", 0.5, 0, 0], ["O", "2m", 0.0371, 0, 0.6381], ["O", "2m", 0.0507, 0, 0.2591], ["O", "2m", 0.081, 0, 0.8954], ["O", "2m", 0.1254, 0, 0.5322], ["O", "2m", 0.1263, 0, 0.1537], ["O", "2m", 0.1629, 0, 0.7907], ["O", "2m", 0.1719, 0, 0.4158], ["O", "2m", 0.2098, 0, 0.0505], ["O", "2m", 0.252, 0, 0.687], ["O", "2m", 0.2562, 0, 0.3124], ["O", "2m", 0.2908, 0, 0.9483], ["O", "2m", 0.3197, 0, 0.5735], ["O", "2m", 0.3346, 0, 0.2061], ["O", "2m", 0.3689, 0, 0.8446], ["O", "2m", 0.4012, 0, 0.4795], ["O", "2m", 0.4178, 0, 0.1028], ["O", "2m", 0.4576, 0, 0.7429], ["O", "2m", 0.4657, 0, 0.3618], ["O", "2n", 0.0209, 0.5, 0.8172], ["O", "2n", 0.1077, 0.5, 0.3385], ["O", "2n", 0.1445, 0.5, 0.9729], ["O", "2n", 0.1822, 0.5, 0.6108], ["O", "2n", 0.2517, 0.5, 0.488], ["O", "2n", 0.2699, 0.5, 0.129], ["O", "2n", 0.3122, 0.5, 0.7651], ["O", "2n", 0.3964, 0.5, 0.2854], ["O", "2n", 0.4374, 0.5, 0.9221], ["O", "2n", 0.4725, 0.5, 0.5625]], "relaxed_in": "r²SCAN+U (U = 3 eV on W)", "starting_structure": "a measured one from the Crystallography Open Database"}, "values": {"band_gap_eV": 0.0}, "ground_state": {"method": "r²SCAN+U", "program": "dft", "energy_above_hull_meV_per_atom": 8, "band_gap_eV": 0.0, "band_gap_with_spin_orbit_eV": 0.0, "magnetic_order": "ferromagnetic", "kind_of_order_is_decided_in_this_method": false}, "notes_on_the_results": {"notes": ["Neither spin has a gap at the Fermi level in HSE06.", "The remaining notes are on the crystal's structure and ground state.", "The magnetic order is undecided, since the lowest states are too close to rank with confidence.", "The ground state's Fermi level lies about 0.6 eV above a gap of about 1.4 eV, with 4 electrons between them for every 78 atoms.", "The crystal comes out as a metal with its U, which suits insulators: a U favours moments, and an order of charges or orbitals that would open a gap can be missed."]}, "run_times": {"this_property": ["HSE06 single point with band energies (78 atoms, 6 k-points, bands at 3 k-points, spin-polarised): 51 min on 32 vCPUs (AMD EPYC).", "PBEsol+U single point (78 atoms, 4 k-points, spin-polarised): 57 s on 4 vCPUs (AMD EPYC).", "HSE06 single point (78 atoms, 6 k-points, spin-polarised): 25 min on 32 vCPUs (AMD EPYC).", "Together these used 41 vCPU-hours."]}}